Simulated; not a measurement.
{"formula": "V6Mo5Pd", "space_group": "Immm", "property": "Bader charges", "method": {"name": "r²SCAN, with Bader's analysis of the density", "program": "our DFT code", "known_error": "In our tests on over 100 crystals, our DFT code's and VASP's mean charges of an element differed by 0.01 e in the median, and by about 0.3 e at most, in perchlorates, where our DFT code's match a calculation with all the electrons."}, "notes": ["Sites are numbered by element in the order of the structure's list, and are given only where an element's atoms differ by 0.05 e or more.", "A Bader charge is not an oxidation state: in a salt it's usually smaller, and in an alloy it also counts how the atoms share the space.", "Our own script averages the atoms' charges, and gives any maximum of the density on a bond between two like atoms of a non-metal or metalloid to those atoms.", "Electrons between the atoms, as in an electride, count as an atom's unless the density has a maximum there."], "values": {"mean_charges_e": {"V": 0.73, "Mo": -0.6, "Pd": -1.36}, "charges_of_unlike_sites_e": {"Mo1": -0.59, "Mo2": -0.65, "Mo3": -0.56}, "mean_basin_volumes_Å3": {"V": 10.6, "Mo": 17.6, "Pd": 18.9}}, "structure": {"cell": {"a": 4.32, "b": 6.099, "c": 12.964}, "sites": [["V", "4g", 0, 0.2387, 0], ["V", "8l", 0, 0.2549, 0.3301], ["Mo", "2b", 0, 0.5, 0.5], ["Mo", "4i", 0, 0, 0.1677], ["Mo", "4j", 0.5, 0, 0.3377], ["Pd", "2c", 0.5, 0.5, 0]], "relaxed_in": "r²SCAN", "starting_structure": "a calculated one from the Alexandria database"}, "ground_state": {"method": "r²SCAN", "program": "our DFT code", "energy_above_hull_meV_per_atom": 2, "magnetic_order": "none"}, "run_times": {"this_property": ["Our DFT code, r²SCAN single point with Bader charges (12 atoms, 540 k-points): 18 s on 16 vCPUs (AMD EPYC)."]}}